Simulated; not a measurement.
{"formula": "BaNiPdGa", "space_group": "R3m", "property": "relaxed structure and formation energy", "method": {"name": "r²SCAN", "program": "dft", "known_error": "On alloys and other crystals with few anions or none in our tests, it missed measured formation enthalpies by 0.05 eV per atom and volumes by 1.5% on average. Its competing phases and elements may have used any of our builds. Put on one zero, their energies agreed within 0.13 meV per atom in nine of ten, but about one magnetic run in fifty ended in another state."}, "notes": ["A learned potential took the relaxation's first steps, and DFT finished it. No distortion of lower symmetry was looked for, except any that an order of spins or orbitals brings, so the crystal may be unstable against one.", "The hull is built from a list of measured and predicted phases of these elements, in the same method. Most of those were relaxed by a learned potential and then loosely by DFT, which in a few left the potential's cell as it was.", "In our tests the cohesive energies of 22 transition metals missed by 0.4 eV per atom on average, and a compound carries its elements' errors in proportion.", "The states at the Fermi level are averaged over about 0.1 eV.", "Our list of phases has no other structure of this formula, so none was compared."], "values": {"formation_energy_eV_per_atom": -0.49, "energy_above_hull_meV_per_atom": 53, "cohesive_energy_eV_per_atom": 3.9, "band_gap_eV": 0.0, "states_at_fermi_level_per_eV_per_atom": 0.53, "unenhanced_sommerfeld_coefficient_mJ_per_K2_per_mol_of_atoms": 1.25, "density_g_per_cm3": 6.91, "volume_Å3_per_atom": 22.37, "magnetic_order": "none", "dimensions_of_bonding": 3, "is_polar": true, "nearest_neighbours_Å": {"Ni–Ga": 2.51, "Pd–Ga": 2.54, "Ba–Ni": 3.11}, "neighbours": {"Ba": "4 Ni (1 at 3.11 and 3 at 3.49 Å), 4 Pd (1 at 3.19 and 3 at 3.43 Å) and 6 Ga (3 at 3.68 and 3 at 3.78 Å)", "Ni": "3 Ga at 2.51 Å, 3 Pd at 2.60 Å and 4 Ba (1 at 3.11 and 3 at 3.49 Å)", "Pd": "3 Ga at 2.54 Å, 3 Ni at 2.60 Å and 4 Ba (1 at 3.19 and 3 at 3.43 Å)", "Ga": "3 Ni at 2.51 Å, 3 Pd at 2.54 Å and 6 Ba (3 at 3.68 and 3 at 3.78 Å)"}, "lowest_mixture_of_other_formulas": [{"formula": "BaPdGa", "space_group": "P2_13", "share_of_atoms": 0.5, "formation_energy_eV_per_atom": -0.705, "structure_is_from": "Alexandria"}, {"formula": "Ni3Ga", "space_group": "Pm-3m", "share_of_atoms": 0.333, "formation_energy_eV_per_atom": -0.278, "structure_is_from": "the Materials Project"}, {"formula": "BaPd", "space_group": "P6_3/mmc", "share_of_atoms": 0.167, "formation_energy_eV_per_atom": -0.589, "structure_is_from": "the Materials Project"}], "energy_above_that_mixture_meV_per_atom": 53}, "structure": {"cell": {"a": 4.315, "c": 16.652}, "sites": [["Ba", "3a", 0, 0, 0], ["Ni", "3a", 0, 0, 0.1868], ["Pd", "3a", 0, 0, 0.8086], ["Ga", "3a", 0, 0, 0.5044]], "relaxed_in": "r²SCAN", "before_relaxation": {"source": "a calculated one from the Open Quantum Materials Database", "space_group": "R3m", "cell": {"a": 4.354, "c": 16.719}, "sites": [["Ba", "3a", 0, 0, 0], ["Ni", "3a", 0, 0, 0.1888], ["Pd", "3a", 0, 0, 0.8062], ["Ga", "3a", 0, 0, 0.5038]]}}, "notes_on_the_results": {"notes": ["The formation energy is relative to bcc Ba, ferromagnetic fcc Ni, fcc Pd (ferromagnetic in r²SCAN, unlike the real metal; the moments lower that metal by about 10 meV per Pd atom) and α-Ga.", "No lower state came from starting with parallel or opposed spins."]}, "run_times": {"relaxation_and_ground_state": ["The learned potential PET-OMat, first guess at the structure, which DFT may not use (4 atoms): 7 s on 4 vCPUs (AMD EPYC).", "r²SCAN single point, 8 runs: from 8 s (4 atoms, 320 k-points, light settings) to 42 s (8 atoms, 160 k-points, spin-polarised, light settings) on 4 vCPUs (AMD EPYC), summing to 2.3 min.", "r²SCAN single point (8 atoms, 256 k-points, spin-polarised, light settings): 15 s on 16 vCPUs (AMD EPYC).", "r²SCAN relaxation (4 atoms, 500 k-points, 5 steps): 21 s on 4 vCPUs (AMD EPYC).", "r²SCAN relaxation (4 atoms, 2,560 k-points, 5 steps): 23 s on 16 vCPUs (AMD EPYC).", "r²SCAN single point with band energies (4 atoms, 675 k-points, bands at 264 k-points): 29 s on 4 vCPUs (AMD EPYC).", "Together these used 23 vCPU-minutes."]}}